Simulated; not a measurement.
{"formula": "BiIn2Te4", "space_group": "P4/nnc", "property": "Bader charges", "method": {"name": "r²SCAN+rVV10, with Bader's analysis of the density", "program": "our DFT code", "known_error": "In our tests on over 100 crystals, our DFT code's and VASP's mean charges of an element differed by 0.01 e in the median, and by about 0.3 e at most, in perchlorates, where our DFT code's match a calculation with all the electrons."}, "notes": ["A Bader charge is not an oxidation state: in a salt it's usually smaller, and in an alloy it also counts how the atoms share the space.", "Our own script averages the atoms' charges, and gives any maximum of the density on a bond between two like atoms of a non-metal or metalloid to those atoms.", "The values leave out spin–orbit coupling.", "The remaining notes are on the crystal's structure and ground state.", "Without spin–orbit coupling, the gap in r²SCAN+rVV10 of a compound of Pb, Bi or Po can be far wider than the real one, as it is in PbTe and Bi₂Te₃.", "With spin–orbit coupling a gap in r²SCAN+rVV10 is usually too narrow, so it needn't be nearer the real one than the gap without."], "caution": "The crystal's structure or ground state is in some doubt; see the notes after the results.", "values": {"mean_charges_e": {"Bi": 0.6, "In": 0.82, "Te": -0.56}, "mean_basin_volumes_Å3": {"Bi": 33.4, "In": 22.1, "Te": 42.9}}, "structure": {"origin_choice": 2, "cell": {"a": 8.384, "c": 14.371}, "sites": [["Bi", "4e", 0.25, 0.25, 0.1386], ["In", "4c", 0.25, 0.75, 0.75], ["In", "4d", 0.25, 0.75, 0], ["Te", "16k", 0.0588, 0.5751, 0.1258]], "relaxed_in": "r²SCAN+rVV10", "starting_structure": "a guess, made by putting other elements into another crystal's structure, and relaxing or resizing it with learned potentials"}, "ground_state": {"method": "r²SCAN+rVV10", "program": "our DFT code", "energy_above_hull_meV_per_atom": 0, "magnetic_order": "none"}, "notes_on_the_results": {"notes": ["The remaining notes are on the crystal's structure and ground state.", "The ground state's band edges weren't searched for again with spin–orbit coupling, so its gap with that may be too wide."]}, "run_times": {"this_property": ["Our DFT code, r²SCAN+rVV10 single point with Bader charges (28 atoms, 75 k-points): 33 s on 16 vCPUs (AMD EPYC)."]}}